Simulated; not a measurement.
{"formula": "Ba4InGa3", "space_group": "Pmm2", "property": "electric field gradients and quadrupole couplings", "method": {"name": "r²SCAN", "program": "dft", "known_error": "In our tests on 74 crystals, none a known magnet or with a U, 83 quadrupole couplings lay typically 10% from the measured ones, but small ones can be far off, and in four salts with nearly degenerate d orbitals Fe's Mössbauer splittings were mostly 1.6 to 3 times too large."}, "notes": ["The gradients are for atoms at rest. Vzz is the tensor's principal value of largest size. A coupling is the size of eQVzz/h, for the isotope's tabulated quadrupole moment Q (Stone, IAEA, INDC(NDS)-0833, 2021). A site's number counts its element's sites in the structure's order.", "Spin–orbit coupling is left out, which can move the gradients at and beside In. In our tests it moved some heavy elements' by next to nothing, and Bi's in Bi₂Se₃ by over half.", "The gradients are those of the magnetic state, whose order, uneven filling of the orbitals or slight distortion can give a site a gradient or an asymmetry that the structure's symmetry forbids. Where it makes a site's atoms differ, the largest is given. An NQR line leaves out the hyperfine field of that order, which would split it."], "caution": "Some of these results are doubtful; see the notes after them.", "structure": {"cell": {"a": 4.641, "b": 5.187, "c": 12.282}, "sites": [["Ba", "1a", 0, 0, 0], ["Ba", "1b", 0, 0.5, 0.4863], ["Ba", "1c", 0.5, 0, 0.2759], ["Ba", "1d", 0.5, 0.5, 0.7796], ["In", "1a", 0, 0, 0.6925], ["Ga", "1b", 0, 0.5, 0.1893], ["Ga", "1c", 0.5, 0, 0.5696], ["Ga", "1d", 0.5, 0.5, 0.084]], "relaxed_in": "r²SCAN", "starting_structure": "a calculated one from the Alexandria database"}, "values": {"sites": {"Ba1": {"Vzz_1e21_V_per_m2": -3.43, "asymmetry": 0.28, "isotope": "137Ba", "quadrupole_coupling_size_MHz": 19.6, "highest_NQR_line_MHz": 9.91}, "Ba2": {"Vzz_1e21_V_per_m2": -3.26, "asymmetry": 0.37, "isotope": "137Ba", "quadrupole_coupling_size_MHz": 18.6, "highest_NQR_line_MHz": 9.51}, "Ba3": {"Vzz_1e21_V_per_m2": -2.63, "asymmetry": 0.52, "isotope": "137Ba", "quadrupole_coupling_size_MHz": 15.0, "highest_NQR_line_MHz": 7.84}, "Ba4": {"Vzz_1e21_V_per_m2": 3.76, "asymmetry": 0.75, "isotope": "137Ba", "quadrupole_coupling_size_MHz": 21.5, "highest_NQR_line_MHz": 11.7}, "In": {"Vzz_1e21_V_per_m2": -4.91, "asymmetry": 0.06, "isotope": "115In", "quadrupole_coupling_size_MHz": 91.7, "highest_NQR_line_MHz": 15.3}, "Ga1": {"Vzz_1e21_V_per_m2": 3.12, "asymmetry": 0.5, "Vzz_axis": "along c", "isotope": "69Ga", "quadrupole_coupling_size_MHz": 12.9, "highest_NQR_line_MHz": 6.72}, "Ga2": {"Vzz_1e21_V_per_m2": -2.97, "asymmetry": 0.19, "Vzz_axis": "along a", "isotope": "69Ga", "quadrupole_coupling_size_MHz": 12.3, "highest_NQR_line_MHz": 6.19}, "Ga3": {"Vzz_1e21_V_per_m2": 3.09, "asymmetry": 0.82, "Vzz_axis": "along c", "isotope": "69Ga", "quadrupole_coupling_size_MHz": 12.8, "highest_NQR_line_MHz": 7.08}}}, "ground_state": {"method": "r²SCAN", "program": "dft", "energy_above_hull_meV_per_atom": 55, "magnetic_order": "ferromagnetic", "kind_of_order_is_decided_in_this_method": false}, "notes_on_the_results": {"notes": ["By Löwdin's projections, Ga1's p orbital along the axis of Vzz holds 0.74 electrons, and the two across it 0.76 each on average; Ga2's p orbital along the axis of Vzz holds 0.76 electrons, and the two across it 0.77 each on average; Ga3's p orbital along the axis of Vzz holds 0.75 electrons, and the two across it 0.76 each on average. These counts move charge from anions to cations, so they compare only between sites with like neighbours, and to about 0.03 electron. In our tests an imbalance of under 0.2 electron followed the gradient poorly.", "At Ba1, Ba2, Ba3, Ba4 and In, a coarser mesh of k-points may change the gradient by up to a quarter, or by 0.04 × 10²¹ V/m² where it is small.", "Where the asymmetry is near 1, Vzz's sign and axis say little.", "The remaining notes are on the crystal's structure and ground state.", "The magnetic order is undecided, since the lowest states are too close to rank with confidence. DFT often gives a metal weak moments that the real one lacks, so this one's may not be real."]}, "run_times": {"this_property": ["r²SCAN single point with electric field gradients, 2 runs (8 atoms, spin-polarised): 2.0 min (648 k-points) and 3.4 min (1,400 k-points) on 16 vCPUs (AMD EPYC).", "r²SCAN single point (8 atoms, 288 k-points, spin-polarised): 67 s on 16 vCPUs (AMD EPYC).", "Together these used 1.7 vCPU-hours."]}}